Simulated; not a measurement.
{"series": "O–S pairs in conductors", "what_changes": "the host", "about": "These values are gathered from the members' own records, and the series may have further members that aren't given here. A pair of members is compared in the methods that have both. The methods disagree on it if two put it in opposite orders, each by more than any stated margin, and it's otherwise too close to tell if one is within that margin. Signs are counted likewise. A percentage is null where the mean size is within the margin. Agreement between methods doesn't show that they're right.", "quantities": [{"quantity": "the greatest binding energy among the forms calculated, positive where the two attract, in eV", "methods_and_checks": [{"for": ["Al, with O (between the sites) and S (off-centre in a vacancy of Al)"], "about": "Plane-wave PAW DFT in VASP 6.6.1, at 0 K and with no zero-point energy, in one periodic supercell of the ideal crystal. The learned potential PET-MAD proposed starts, and r²SCAN relaxed them. PBEsol and RPBE are single points on those structures, scaled to each one's own volume, and might themselves prefer others. r²SCAN is corrected to a denser k-mesh, on which the other two ran self-consistently. All three share r²SCAN's correction for elastic images. Against five measured pairs of substitutional metals in Cu and Ag, r²SCAN's mean error is 0.03 eV (29%), and it missed our mark on their differences, so close members may be out of order. It binds six measured pairs with interstitial guests in Nb and Ta 8 to 80% too weakly, which met our mark for two interstitials, and missed it for an interstitial with a substitutional guest. Compounds haven't been checked. In three tests in Al and Cu, a larger cell moved r²SCAN's values by 0.001 to 0.08 eV (2 to 60%)."}, {"for": ["Cu, with O (between the sites) and S (in place of Cu)", "CuAl₂, with O (between the sites) and S (between the sites)", "Ir, with O (off-centre in a vacancy of Ir) and S (off-centre in a vacancy of Ir)", "Mo, with O (between the sites) and S (in place of Mo)", "Ru, with O (between the sites) and S (in place of Ru)"], "about": "Plane-wave PAW DFT in VASP 6.6.1, at 0 K and with no zero-point energy, in one periodic supercell of the ideal crystal. The learned potential PET-MAD proposed starts, and r²SCAN relaxed them. PBEsol and RPBE are single points on those structures, scaled to each one's own volume, and might themselves prefer others. All three share r²SCAN's corrections for a denser k-mesh and for elastic images. Against five measured pairs of substitutional metals in Cu and Ag, r²SCAN's mean error is 0.03 eV (29%), and it missed our mark on their differences, so close members may be out of order. It binds six measured pairs with interstitial guests in Nb and Ta 8 to 80% too weakly, which met our mark for two interstitials, and missed it for an interstitial with a substitutional guest. Compounds haven't been checked. In three tests in Al and Cu, a larger cell moved r²SCAN's values by 0.001 to 0.08 eV (2 to 60%)."}], "members": [{"member": "Al, with O (between the sites) and S (off-centre in a vacancy of Al)", "note": "r²SCAN's are 3.01 Å apart. Its own record lists doubts.", "r²SCAN": 0.352, "PBEsol": 0.255, "RPBE": 0.262}, {"member": "Cu, with O (between the sites) and S (in place of Cu)", "note": "r²SCAN's are 3.19 Å apart.", "r²SCAN": 0.249, "PBEsol": 0.192, "RPBE": 0.253}, {"member": "CuAl₂, with O (between the sites) and S (between the sites)", "note": "r²SCAN's are 2.84 Å apart. Its own record lists doubts.", "r²SCAN": 0.013, "PBEsol": 0.082, "RPBE": 0.099}, {"member": "Ir, with O (off-centre in a vacancy of Ir) and S (off-centre in a vacancy of Ir)", "note": "r²SCAN's are 2.82 Å apart. Its own record lists doubts.", "r²SCAN": 0.96, "PBEsol": 0.935, "RPBE": 0.878}, {"member": "Mo, with O (between the sites) and S (in place of Mo)", "note": "r²SCAN's are 2.39 Å apart. Its own record lists doubts.", "r²SCAN": 1.81, "PBEsol": 1.684, "RPBE": 1.702}, {"member": "Ru, with O (between the sites) and S (in place of Ru)", "note": "r²SCAN's are 2.07 Å apart. Its own record lists doubts.", "r²SCAN": 1.249, "PBEsol": 1.344, "RPBE": 1.266}], "agreement": {"margin": 0.02, "all methods": {"on_each_member's_sign": {"agree": 5, "disagree": 0, "too_close_to_tell": 1}, "on_each_pair's_order": {"agree": 14, "disagree": 0, "too_close_to_tell": 1}}, "PBEsol against r²SCAN": {"on_each_member's_sign": {"agree": 5, "disagree": 0, "too_close_to_tell": 1}, "on_each_pair's_order": {"agree": 15, "disagree": 0}, "mean_difference": -0.0235, "mean_absolute_difference_as_percent_of_the_mean_size": 10.1, "mean_absolute_difference_in_changes_between_members_as_percent_of_their_mean_size": 13.0}, "RPBE against r²SCAN": {"on_each_member's_sign": {"agree": 5, "disagree": 0, "too_close_to_tell": 1}, "on_each_pair's_order": {"agree": 14, "disagree": 0, "too_close_to_tell": 1}, "mean_difference": -0.0288, "mean_absolute_difference_as_percent_of_the_mean_size": 8.4, "mean_absolute_difference_in_changes_between_members_as_percent_of_their_mean_size": 10.9}}}, {"quantity": "the binding energy of the closest form calculated (r²SCAN's lowest of any within 0.15 Å of the least distance), positive where the two attract, in eV", "methods_and_checks": [{"for": ["Al, with O (between the sites) and S (off-centre in a vacancy of Al)"], "about": "Plane-wave PAW DFT in VASP 6.6.1, at 0 K and with no zero-point energy, in one periodic supercell of the ideal crystal. The learned potential PET-MAD proposed starts, and r²SCAN relaxed them. PBEsol and RPBE are single points on those structures, scaled to each one's own volume, and might themselves prefer others. r²SCAN is corrected to a denser k-mesh, on which the other two ran self-consistently. All three share r²SCAN's correction for elastic images. Against five measured pairs of substitutional metals in Cu and Ag, r²SCAN's mean error is 0.03 eV (29%), and it missed our mark on their differences, so close members may be out of order. It binds six measured pairs with interstitial guests in Nb and Ta 8 to 80% too weakly, which met our mark for two interstitials, and missed it for an interstitial with a substitutional guest. Compounds haven't been checked. In three tests in Al and Cu, a larger cell moved r²SCAN's values by 0.001 to 0.08 eV (2 to 60%)."}, {"for": ["Cu, with O (between the sites) and S (in place of Cu)", "CuAl₂, with O (between the sites) and S (between the sites)", "Ir, with O (off-centre in a vacancy of Ir) and S (off-centre in a vacancy of Ir)", "Mo, with O (between the sites) and S (in place of Mo)", "Ru, with O (between the sites) and S (in place of Ru)"], "about": "Plane-wave PAW DFT in VASP 6.6.1, at 0 K and with no zero-point energy, in one periodic supercell of the ideal crystal. The learned potential PET-MAD proposed starts, and r²SCAN relaxed them. PBEsol and RPBE are single points on those structures, scaled to each one's own volume, and might themselves prefer others. All three share r²SCAN's corrections for a denser k-mesh and for elastic images. Against five measured pairs of substitutional metals in Cu and Ag, r²SCAN's mean error is 0.03 eV (29%), and it missed our mark on their differences, so close members may be out of order. It binds six measured pairs with interstitial guests in Nb and Ta 8 to 80% too weakly, which met our mark for two interstitials, and missed it for an interstitial with a substitutional guest. Compounds haven't been checked. In three tests in Al and Cu, a larger cell moved r²SCAN's values by 0.001 to 0.08 eV (2 to 60%)."}], "members": [{"member": "Al, with O (between the sites) and S (off-centre in a vacancy of Al)", "note": "r²SCAN's are 2.79 Å apart. Its own record lists doubts.", "r²SCAN": 0.139, "PBEsol": 0.034, "RPBE": 0.126}, {"member": "Cu, with O (between the sites) and S (in place of Cu)", "note": "r²SCAN's are 2.64 Å apart.", "r²SCAN": 0.229, "PBEsol": 0.182, "RPBE": 0.253}, {"member": "CuAl₂, with O (between the sites) and S (between the sites)", "note": "r²SCAN's are 2.84 Å apart. Its own record lists doubts.", "r²SCAN": 0.013, "PBEsol": 0.082, "RPBE": 0.099}, {"member": "Ir, with O (off-centre in a vacancy of Ir) and S (off-centre in a vacancy of Ir)", "note": "r²SCAN's are 2.11 Å apart. Its own record lists doubts.", "r²SCAN": 0.9, "PBEsol": 0.935, "RPBE": 0.878}, {"member": "Mo, with O (between the sites) and S (in place of Mo)", "note": "r²SCAN's are 2.39 Å apart. Its own record lists doubts.", "r²SCAN": 1.81, "PBEsol": 1.684, "RPBE": 1.702}, {"member": "Ru, with O (between the sites) and S (in place of Ru)", "note": "r²SCAN's are 2.07 Å apart. Its own record lists doubts.", "r²SCAN": 1.249, "PBEsol": 1.344, "RPBE": 1.266}], "agreement": {"margin": 0.02, "all methods": {"on_each_member's_sign": {"agree": 5, "disagree": 0, "too_close_to_tell": 1}, "on_each_pair's_order": {"agree": 14, "disagree": 1}}, "PBEsol against r²SCAN": {"on_each_member's_sign": {"agree": 5, "disagree": 0, "too_close_to_tell": 1}, "on_each_pair's_order": {"agree": 14, "disagree": 1}, "mean_difference": -0.0132, "mean_absolute_difference_as_percent_of_the_mean_size": 11.0, "mean_absolute_difference_in_changes_between_members_as_percent_of_their_mean_size": 13.2}, "RPBE against r²SCAN": {"on_each_member's_sign": {"agree": 5, "disagree": 0, "too_close_to_tell": 1}, "on_each_pair's_order": {"agree": 15, "disagree": 0}, "mean_difference": -0.00267, "mean_absolute_difference_as_percent_of_the_mean_size": 6.2, "mean_absolute_difference_in_changes_between_members_as_percent_of_their_mean_size": 8.8}}}]}